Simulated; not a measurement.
{"material": "amorphous SiO₂/largely crystalline HfO₂ with an oxide layer of 50% Nb and 50% Y", "family": "dipole layers between amorphous silica and largely crystalline hafnia", "design": {"dopant": "Nb", "codopant": "Y", "share": 50}, "added_cations_1e14_per_cm2": {"Nb": 3.63, "Y": 3.63}, "method": "Learned potentials made this structure. NEP89 quenched the two films, and PET-MAD relaxed them, and then, with every mass set to 25 u, melted the middle of the stack at 5000 K, held it at 3200 K for 4.5 ps, cooled it to 1400 K in 9 ps and then to 100 K, and relaxed it. r²SCAN at 500 eV (PAW, Γ point, dipole correction) then relaxed it for up to 12 steps, towards 0.12 eV/Å. Atoms tagged 0 stayed where the potentials put them, and those tagged 2 moved as one body. The undoped stacks' and crystalline oxides' values were calculated beforehand in the DFT code, with the same PAW files. A threshold shift is the vacuum step of a blank, which is the same stack with a layer of HfO₂, less this stack's.", "check_against_measurements": "This method missed its check: for six elements, differences between mean shifts were 0.32 V off, where 0.25 was allowed and predicting no change gives 0.44. That supports a large change's direction, and not its size. The other quantities are unchecked. No measured shift was compared for Nb. Measured with Y alone, in other stacks: −0.14 V for 0.1 nm of its oxide, and −0.22 V for 0.7 nm (Zheng et al., IEEE Transactions on Electron Devices, 2022).", "limits": "There is no silicon channel, gate metal or fixed charge, and the layer was put at the interface by hand. The potentials have no explicit long-range electrostatics. PET-MAD's energies favour large dipoles more than r²SCAN's do, so it probably exaggerates differences between layers. The slab's free faces can set its gap. The melt's height is fixed by an assumed volume for each oxide, which the added thickness mostly repeats.", "note": "This is one small glass. Its step scatters from glass to glass by 0.6 to 1.2 V, depending on the layer, so only the mean of many is a prediction. A state's shares are as the DFT code divides it among the atoms, and another division would give other shares.", "zero_of_the_shifts": "The blank only adds HfO₂ to HfO₂, which should shift nothing, yet its vacuum step lies 0.26 ± 0.05 V from that of the stack with no layer, for an unknown cause. So the zero of these shifts is unsure by about that much, and those from the blank were mostly more negative than the measured ones. This layer's mean shift is negative from the blank and positive from the stack with no layer, so the calculation doesn't show which way it moves a threshold.", "threshold_shift_of_all_cells_V": {"mean": -0.158, "standard_error": 0.061, "cells": 126, "mean_from_the_stack_with_no_layer": 0.104}, "r2SCAN": {"vacuum_step_hafnia_less_silica_eV": -0.952, "slab_gap_eV": 3.497, "highest_filled_state_shares": {"O": 0.95, "Si": 0.01, "Hf": 0.02, "Y": 0.01, "Nb": 0.0}, "lowest_empty_state_shares": {"O": 0.36, "Si": 0.03, "Hf": 0.02, "Y": 0.0, "Nb": 0.58}, "threshold_shift_V": -0.877, "largest_force_left_eV_per_angstrom": 0.109, "dopants": {"Nb": {"effective_coordination_number": 4.28, "oxygen_bond_angstrom": 1.893, "share_of_its_oxygens_on_Si": 0.28, "share_of_its_oxygens_on_Hf": 0.61}, "Y": {"effective_coordination_number": 4.7, "oxygen_bond_angstrom": 2.223, "share_of_its_oxygens_on_Si": 0.55, "share_of_its_oxygens_on_Hf": 0.45}}, "Si_O_Si_bridges": 38, "oxygens_on_one_Si": 20, "O_O_bonds": 0}, "structure_from_the_learned_potentials": {"cell_angstrom": [10.5, 10.5, 29.0], "elements": "O O Si O O Si O O O O Si Si O Si O O Si Si Si O Si O O O Si Si O O O O Si Si O O O O Si O O O O O Si O Si Si O Si O O O O Si O O O O O O O O Si O Si Si Si O O Si O O O O O Hf O O O O O O Hf Hf Hf Hf O Hf Hf O O O O O O O Hf O Hf O O O O O O Hf O Hf Hf O O Hf O Hf O O O O O Hf Hf Hf O O Hf O O O Hf O O O Hf Hf O O Hf O O O O Hf Hf O O O Y O O Nb O O O O O O O O Y O O Nb O Nb O Y Nb Y O", "tags": "100111001101111001110010100101000110100000010100001100010110011111110101211221212111122111112222212112211222112221221111111122221112212212112222111111111111111111111111", "positions_angstrom": [[8.986, 3.236, 13.599], [4.109, 6.675, 7.196], [1.584, 4.051, 7.719], [5.142, 1.272, 12.133], [7.408, 4.971, 10.67], [10.491, 4.015, 10.339], [2.352, 7.379, 5.443], [8.678, 5.124, 7.336], [3.801, 1.904, 10.027], [9.188, 3.497, 9.473], [1.629, 8.667, 6.163], [8.35, 9.834, 13.228], [0.274, 10.26, 17.355], [1.384, 9.218, 9.187], [4.956, 8.709, 13.701], [1.655, 8.47, 7.789], [7.398, 9.168, 8.252], [3.74, 5.749, 17.949], [9.28, 9.355, 10.543], [3.325, 3.218, 12.316], [3.836, 0.393, 6.021], [2.869, 3.189, 7.251], [1.056, 7.563, 13.13], [0.127, 3.354, 7.555], [7.703, 4.05, 14.123], [7.943, 5.652, 5.972], [7.91, 9.407, 5.152], [10.367, 9.758, 9.442], [6.96, 10.434, 7.332], [1.73, 8.137, 10.352], [5.672, 6.67, 7.616], [6.789, 10.482, 5.711], [5.194, 10.15, 5.471], [2.232, 0.035, 9.308], [2.633, 0.615, 12.091], [5.534, 3.272, 6.377], [5.947, 1.533, 13.526], [0.074, 8.82, 5.675], [6.182, 8.06, 8.311], [6.534, 6.389, 6.284], [7.602, 4.289, 5.1], [2.514, 9.981, 5.769], [3.943, 3.288, 6.022], [4.76, 9.931, 9.918], [9.007, 8.393, 5.878], [3.628, 1.774, 11.648], [3.984, 0.674, 7.626], [2.973, 6.073, 6.19], [8.116, 2.613, 7.003], [3.692, 1.853, 5.267], [0.271, 3.084, 11.624], [1.333, 4.278, 9.38], [9.042, 3.619, 7.85], [3.614, 4.779, 5.367], [7.008, 1.477, 5.067], [6.22, 7.093, 10.899], [8.846, 6.849, 5.325], [9.566, 7.82, 10.972], [7.109, 0.386, 13.244], [8.65, 8.45, 7.476], [5.913, 5.393, 8.584], [3.785, 0.487, 9.215], [9.4, 10.239, 11.944], [0.087, 3.274, 13.288], [3.636, 4.804, 12.206], [5.988, 5.559, 10.237], [7.629, 4.375, 15.688], [4.737, 4.928, 11.01], [7.038, 2.917, 5.837], [7.809, 9.54, 9.809], [1.665, 5.462, 6.941], [3.8, 5.51, 13.629], [0.477, 5.946, 23.927], [4.911, 6.018, 16.867], [8.759, 10.269, 16.61], [8.117, 7.687, 21.918], [5.397, 0.692, 22.113], [9.57, 2.263, 20.334], [8.162, 2.435, 23.873], [1.498, 9.928, 20.068], [0.472, 2.446, 23.932], [7.075, 5.793, 16.967], [0.33, 6.07, 18.074], [8.609, 4.051, 19.717], [2.094, 7.975, 19.886], [0.47, 9.449, 23.933], [6.87, 4.186, 23.5], [5.311, 8.511, 18.781], [1.591, 1.826, 19.19], [5.217, 9.187, 16.814], [1.92, 9.926, 15.13], [6.993, 2.558, 20.211], [8.117, 4.184, 21.915], [8.162, 9.432, 23.878], [5.396, 4.192, 22.11], [1.619, 7.697, 23.504], [0.147, 0.694, 22.116], [0.017, 0.608, 19.303], [2.867, 7.703, 21.917], [4.006, 2.336, 20.273], [2.693, 8.856, 18.084], [8.117, 0.684, 21.92], [5.396, 7.695, 22.112], [6.791, 9.203, 19.945], [8.461, 7.817, 19.414], [0.145, 7.696, 22.117], [4.281, 2.442, 22.399], [6.868, 7.687, 23.503], [5.702, 0.823, 18.768], [7.011, 4.351, 18.507], [1.617, 0.696, 23.507], [8.166, 5.931, 23.873], [9.533, 2.441, 22.402], [7.71, 5.492, 13.36], [5.72, 2.44, 23.927], [2.913, 9.448, 23.878], [6.689, 7.154, 15.482], [7.025, 0.589, 16.201], [5.504, 2.996, 18.941], [8.076, 6.478, 11.76], [7.491, 0.608, 19.899], [9.254, 9.7, 20.257], [8.253, 8.797, 17.635], [3.193, 0.6, 19.506], [2.868, 4.195, 21.914], [2.918, 5.947, 23.868], [2.915, 2.45, 23.876], [9.535, 5.941, 22.401], [2.273, 5.519, 17.224], [4.061, 9.339, 20.253], [6.619, 7.027, 18.746], [9.531, 9.444, 22.404], [6.866, 0.687, 23.504], [1.591, 5.996, 19.798], [5.724, 5.94, 23.924], [4.285, 5.943, 22.396], [3.513, 0.786, 17.521], [0.147, 4.191, 22.116], [9.09, 5.948, 20.315], [8.688, 0.973, 18.303], [1.622, 4.194, 23.502], [4.28, 9.444, 22.403], [5.72, 9.44, 23.931], [2.868, 0.701, 21.921], [10.405, 4.175, 18.714], [1.958, 3.856, 19.852], [8.866, 6.257, 17.733], [9.263, 9.892, 14.542], [0.979, 6.835, 11.497], [0.675, 1.961, 13.968], [0.606, 7.334, 16.277], [3.964, 4.42, 18.866], [0.702, 4.664, 13.812], [3.888, 6.964, 19.093], [0.169, 7.853, 18.994], [2.343, 5.607, 11.532], [10.06, 5.474, 11.06], [1.018, 0.058, 13.318], [5.366, 2.758, 16.957], [7.669, 8.475, 12.655], [1.571, 8.932, 16.587], [4.903, 1.124, 14.701], [5.01, 7.939, 15.349], [3.153, 7.684, 15.663], [5.669, 9.222, 11.692], [5.185, 0.97, 16.59], [1.998, 5.995, 14.835], [6.465, 3.038, 13.693]]}, "structure_after_r2SCAN": {"cell_angstrom": [10.5, 10.5, 29.0], "elements": "O O Si O O Si O O O O Si Si O Si O O Si Si Si O Si O O O Si Si O O O O Si Si O O O O Si O O O O O Si O Si Si O Si O O O O Si O O O O O O O O Si O Si Si Si O O Si O O O O O Hf O O O O O O Hf Hf Hf Hf O Hf Hf O O O O O O O Hf O Hf O O O O O O Hf O Hf Hf O O Hf O Hf O O O O O Hf Hf Hf O O Hf O O O Hf O O O Hf Hf O O Hf O O O O Hf Hf O O O Y O O Nb O O O O O O O O Y O O Nb O Nb O Y Nb Y O", "tags": "100111001101111001110010100101000110100000010100001100010110011111110101211221212111122111112222212112211222112221221111111122221112212212112222111111111111111111111111", "positions_angstrom": [[9.174, 2.967, 13.533], [4.109, 6.675, 7.196], [1.584, 4.051, 7.719], [5.34, 1.267, 11.991], [7.504, 4.942, 10.587], [10.546, 3.923, 10.323], [2.352, 7.379, 5.443], [8.678, 5.124, 7.336], [3.881, 1.89, 9.987], [9.221, 3.457, 9.466], [1.629, 8.667, 6.163], [8.504, 9.707, 13.137], [0.476, 10.029, 17.208], [1.412, 9.238, 9.174], [5.099, 8.505, 13.562], [1.655, 8.47, 7.789], [7.398, 9.168, 8.252], [3.936, 5.529, 17.793], [9.338, 9.257, 10.459], [3.432, 3.147, 12.302], [3.836, 0.393, 6.021], [2.869, 3.189, 7.251], [1.054, 7.423, 13.044], [0.127, 3.354, 7.555], [7.933, 3.849, 14.039], [7.943, 5.652, 5.972], [7.91, 9.407, 5.152], [10.377, 9.741, 9.352], [6.96, 10.434, 7.332], [1.772, 8.187, 10.366], [5.672, 6.67, 7.616], [6.789, 10.482, 5.711], [5.194, 10.15, 5.471], [2.234, 0.07, 9.297], [2.872, 0.499, 12.035], [5.534, 3.272, 6.377], [6.126, 1.424, 13.401], [0.074, 8.82, 5.675], [6.182, 8.06, 8.311], [6.534, 6.389, 6.284], [7.602, 4.289, 5.1], [2.514, 9.981, 5.769], [3.943, 3.288, 6.022], [4.769, 9.873, 9.866], [9.007, 8.393, 5.878], [3.79, 1.725, 11.608], [3.984, 0.674, 7.626], [2.973, 6.073, 6.19], [8.116, 2.613, 7.003], [3.692, 1.853, 5.267], [0.387, 2.918, 11.525], [1.366, 4.276, 9.368], [9.042, 3.619, 7.85], [3.614, 4.779, 5.367], [7.008, 1.477, 5.067], [6.291, 7.031, 10.899], [8.846, 6.849, 5.325], [9.637, 7.698, 10.786], [7.263, 0.258, 13.098], [8.65, 8.45, 7.476], [5.913, 5.393, 8.584], [3.807, 0.464, 9.208], [9.541, 10.105, 11.857], [0.266, 3.043, 13.198], [3.765, 4.73, 12.178], [6.066, 5.525, 10.22], [7.888, 4.145, 15.607], [4.862, 4.821, 10.994], [7.038, 2.917, 5.837], [7.83, 9.492, 9.811], [1.665, 5.462, 6.941], [3.982, 5.433, 13.596], [0.727, 5.715, 23.723], [5.086, 5.832, 16.694], [8.952, 10.088, 16.473], [8.367, 7.456, 21.714], [5.646, 0.461, 21.909], [9.818, 2.047, 20.144], [8.411, 2.204, 23.669], [1.722, 9.697, 19.89], [0.721, 2.215, 23.728], [7.274, 5.599, 16.807], [0.508, 5.854, 17.934], [8.817, 3.808, 19.518], [2.303, 7.745, 19.721], [0.72, 9.218, 23.729], [7.119, 3.956, 23.296], [5.514, 8.272, 18.584], [1.819, 1.59, 19.008], [5.414, 8.908, 16.603], [2.098, 9.713, 14.978], [7.219, 2.326, 20.019], [8.367, 3.954, 21.711], [8.411, 9.201, 23.675], [5.646, 3.961, 21.906], [1.869, 7.466, 23.3], [0.396, 0.463, 21.912], [0.241, 0.382, 19.127], [3.117, 7.472, 21.713], [4.239, 2.113, 20.083], [2.897, 8.558, 17.907], [8.367, 0.453, 21.716], [5.646, 7.464, 21.908], [6.985, 8.971, 19.757], [8.66, 7.598, 19.244], [0.394, 7.466, 21.913], [4.531, 2.212, 22.195], [7.117, 7.456, 23.299], [5.913, 0.603, 18.575], [7.206, 4.139, 18.332], [1.867, 0.466, 23.303], [8.416, 5.7, 23.669], [9.782, 2.21, 22.198], [7.986, 5.283, 13.273], [5.97, 2.209, 23.723], [3.162, 9.217, 23.674], [6.871, 6.896, 15.27], [7.198, 0.352, 16.038], [5.725, 2.767, 18.74], [8.201, 6.382, 11.728], [7.691, 0.371, 19.719], [9.463, 9.48, 20.063], [8.437, 8.594, 17.461], [3.412, 0.377, 19.349], [3.118, 3.964, 21.71], [3.168, 5.716, 23.664], [3.165, 2.219, 23.672], [9.784, 5.71, 22.197], [2.464, 5.307, 17.076], [4.286, 9.108, 20.057], [6.818, 6.791, 18.587], [9.78, 9.213, 22.201], [7.116, 0.456, 23.3], [1.791, 5.762, 19.628], [5.974, 5.71, 23.72], [4.534, 5.713, 22.192], [3.714, 0.481, 17.357], [0.396, 3.961, 21.912], [9.329, 5.708, 20.104], [8.892, 0.778, 18.142], [1.872, 3.963, 23.298], [4.53, 9.213, 22.199], [5.969, 9.209, 23.727], [3.117, 0.47, 21.717], [10.61, 3.942, 18.51], [2.163, 3.622, 19.661], [9.054, 6.071, 17.56], [9.44, 9.734, 14.427], [1.073, 6.751, 11.402], [0.876, 1.726, 13.84], [0.762, 7.113, 16.127], [4.17, 4.173, 18.657], [0.887, 4.424, 13.721], [4.114, 6.709, 18.964], [0.367, 7.639, 18.838], [2.488, 5.577, 11.512], [10.157, 5.366, 11.084], [1.229, -0.159, 13.168], [5.545, 2.517, 16.765], [7.824, 8.345, 12.591], [1.761, 8.698, 16.427], [5.071, 0.935, 14.527], [5.166, 7.643, 15.163], [3.289, 7.487, 15.512], [5.787, 9.168, 11.598], [5.358, 0.725, 16.41], [2.118, 5.786, 14.764], [6.645, 2.917, 13.616]]}, "run_times": ["melt and quench of 2 cells with the learned potential PET-MAD, 64 runs (168 atoms): 2,430 to 6,181 s each on 4 vCPUs (AMD EPYC, Intel Xeon).", "r²SCAN relaxation, 128 runs (168 atoms): 105 to 1,023 s each on 16 vCPUs (AMD EPYC, Intel Xeon).", "HSE06 single point, 4 runs (168 atoms): 433 to 1,474 s each on 16 vCPUs (AMD EPYC, Intel Xeon)."]}